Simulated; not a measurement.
{"formula": "PbNi2GeO6", "space_group": "R3", "property": "orbital make-up of the electronic states", "method": {"name": "r²SCAN+U (U = 2.4 eV on Ni), with Löwdin's projections of the states", "program": "our DFT code", "known_error": "In our tests on eleven compounds of Cr to Ni, VASP's U, which acts on other orbitals than our DFT code's, gave the d states 1 to 9 points more of the valence edge, in one made the lowest empty state another band's, and moved the d states' centre up by up to 0.4 eV and the anion's p down by up to 0.6 in the five where those were compared, while another choice of orbitals often changes a share by 10 to 60% of itself."}, "notes": ["Our DFT code projects the states on free atoms' orbitals, made orthogonal by Löwdin's method, and our own script averages over energy, so counts and shares are approximate.", "A shell's centre is the mean energy of the middle 80% of its filled states, over all its element's atoms, and its marks are the means around their 10% and 90% points. Its count includes its share of the bonds, so a formally empty shell has one too.", "What a shell has below the lowest energy that is counted, as in the 2s bands of N, O and F, is left out, so its count can be short.", "Energies are from the valence-band top, and states are counted down to −12 eV, or −17 for Pb 6s and Ge 4s. A shell may have gaps between its marks, so its centre is a mean and needn't be a level. Weight in a distant band can pull a mark far out, and the centre too.", "The U lowers the filled states of the shell that it acts on and raises the empty ones, so these figures depend on its size.", "The shares of the highest filled and the lowest empty state are means over any states that are degenerate with them. Those within 0.3 eV can differ, since a flatter band nearby can outweigh that state.", "The rest of the states lies in shells that aren't named, such as most elements' outer s, or in no orbital, as between the atoms. Most metals' empty p shells aren't projected on, so their neighbours' counts and shares take in part of that weight.", "These states are calculated without spin–orbit coupling, which would split Pb 6p.", "The remaining notes are on the crystal's structure and ground state.", "In our tests on oxides of divalent Mn or Ni, the gap in r²SCAN with a U was mostly too narrow, by up to 1.8 eV.", "r²SCAN+U can choose the wrong magnetic order, or give one to a crystal that really has none."], "values": {"filled_shells": {"Pb 6s": {"electrons_per_atom": 1.0, "centre_eV": -7.53, "lower_mark_eV": -9.1, "upper_mark_eV": -3.2}, "Pb 6p": {"electrons_per_atom": 0.9, "centre_eV": -4.45, "lower_mark_eV": -6.6, "upper_mark_eV": -1.9}, "Ni 3d": {"electrons_per_atom": 8.2, "centre_eV": -2.47, "lower_mark_eV": -5.1, "upper_mark_eV": -0.7}, "Ge 4s": {"electrons_per_atom": 0.6, "centre_eV": -7.78, "lower_mark_eV": -9.8, "upper_mark_eV": -4.4}, "Ge 4p": {"electrons_per_atom": 0.9, "centre_eV": -4.81, "lower_mark_eV": -6.5, "upper_mark_eV": -2.3}, "O 2p": {"electrons_per_atom": 5.0, "centre_eV": -3.06, "lower_mark_eV": -6.2, "upper_mark_eV": -0.7}}, "shares_within_0.3_eV_of_the_valence_band_top_percent": {"O 2p": 64, "Ni 3d": 33, "the rest": 2}, "shares_within_0.3_eV_of_the_conduction_band_bottom_percent": {"O 2p": 44, "Pb 6s": 23, "Ge 4s": 6, "Ni 3d": 1, "Ge 4p": 1, "the rest": 25}, "shares_of_the_highest_filled_state_percent": {"O 2p": 67, "Ni 3d": 31, "the rest": 2}, "shares_of_the_lowest_empty_state_percent": {"O 2p": 39, "Pb 6s": 23, "Ge 4s": 7, "the rest": 30}}, "structure": {"cell": {"a": 5.175, "c": 13.826}, "sites": [["Pb", "3a", 0, 0, 0], ["Ni", "3a", 0, 0, 0.208], ["Ni", "3a", 0, 0, 0.7152], ["Ge", "3a", 0, 0, 0.509], ["O", "9b", 0.0012, 0.3566, 0.7816], ["O", "9b", 0.0601, 0.6849, 0.2724]], "relaxed_in": "r²SCAN+U (U = 2.4 eV on Ni)", "starting_structure": "a calculated one from the Alexandria database"}, "ground_state": {"method": "r²SCAN+U", "program": "our DFT code", "energy_above_hull_meV_per_atom": 65, "magnetic_order": "ferrimagnetic"}, "notes_on_the_results": {"notes": ["The remaining notes are on the crystal's structure and ground state.", "Its opposed Ni moments are equal, as in an antiferromagnet, and it counts as ferrimagnetic only because no symmetry relates their sites."]}, "run_times": {"this_property": ["Our DFT code, r²SCAN+U single point with density of states (10 atoms, 7×7×7 k-mesh, 13×13×13 k-mesh for the density of states, spin-polarised): 1.9 min on 16 vCPUs (Intel Xeon)."]}}